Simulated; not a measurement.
{"material": "amorphous Ge₅₀Ga₂₀S₃₀", "nominal_atomic_percent": {"Ga": 20.0, "Ge": 50.0, "S": 30.0}, "how_its_cells_were_made": "A learned potential (a NEP) cooled 6 melts of about 100 atoms (starting temperature 1200 K) at 0.7 K/ps, under 0.3 GPa, and another, PET-MAD, annealed them. VASP, in r²SCAN+rVV10 without spin, then relaxed each glass's atoms and volume at 0 K. The melts were cooled under a load, which was chosen to bring six trial glasses near their measured densities. So fast a quench leaves more disorder than a real glass has, and the composition may really crystallise or unmix.", "cell": "Number 2 of 6. One cell's values scatter about the glass's.", "atoms_in_the_cell": {"Ga": 20, "Ge": 50, "S": 30}, "structure": {"method": "A learned potential's quench, last relaxed in r²SCAN+rVV10 by our DFT code.", "cubic_cell_side_angstrom": 13.068, "positions_angstrom": {"Ga": [[9.23, 13.01, 0.94], [10.79, 11.06, 8.3], [6.11, 0.36, 6.0], [3.89, 2.52, 10.07], [4.59, 1.04, 2.91], [4.3, 10.23, 11.67], [1.66, 10.35, 8.78], [12.56, 0.9, 6.71], [10.4, 6.56, 11.12], [4.61, 9.92, 5.35], [10.31, 8.41, 5.4], [1.69, 10.92, 1.92], [6.01, 3.59, 4.64], [9.62, 10.13, 0.47], [12.28, 8.38, 0.76], [9.1, 2.5, 11.58], [11.65, 3.88, 8.97], [0.73, 5.19, 11.87], [7.12, 10.7, 2.99], [3.2, 7.18, 10.18]], "Ge": [[6.49, 6.96, 6.56], [8.08, 5.75, 8.08], [6.34, 4.7, 12.37], [10.74, 5.95, 5.16], [3.35, 3.69, 1.63], [9.71, 4.84, 1.32], [12.47, 9.53, 5.02], [5.7, 0.95, 10.59], [3.41, 12.0, 8.34], [9.38, 2.49, 6.23], [0.59, 0.61, 2.42], [1.66, 7.19, 3.73], [8.02, 9.22, 10.43], [6.7, 9.46, 6.56], [6.78, 4.55, 9.88], [6.03, 8.5, 11.63], [9.25, 7.53, 9.24], [2.04, 5.99, 8.37], [12.04, 4.09, 1.99], [0.17, 0.58, 10.15], [2.4, 2.0, 3.16], [5.61, 7.18, 2.59], [11.59, 1.8, 3.0], [0.93, 8.91, 6.91], [5.0, 9.56, 2.87], [9.5, 12.23, 5.1], [12.98, 5.4, 4.12], [4.25, 13.04, 0.74], [6.86, 5.95, 4.34], [0.44, 0.16, 12.89], [1.56, 3.58, 4.92], [8.5, 9.96, 4.89], [6.62, 6.89, 0.33], [10.1, 4.63, 7.19], [5.27, 11.67, 9.86], [2.86, 8.24, 5.63], [9.34, 0.85, 3.16], [12.87, 10.84, 0.19], [3.89, 10.63, 0.97], [3.46, 5.92, 2.69], [8.42, 0.31, 6.96], [3.95, 3.79, 12.28], [7.2, 10.73, 8.69], [8.27, 2.8, 4.13], [9.05, 5.06, 3.64], [2.28, 1.09, 8.85], [9.04, 6.77, 0.07], [8.94, 12.42, 9.12], [3.95, 6.3, 6.62], [0.44, 8.99, 2.77]], "S": [[12.81, 11.39, 9.6], [12.54, 7.12, 11.87], [4.99, 2.28, 6.17], [7.66, 11.22, 0.78], [6.08, 0.9, 12.8], [11.1, 11.47, 1.61], [5.43, 7.35, 9.77], [4.78, 4.26, 8.92], [11.58, 1.49, 8.73], [5.49, 3.14, 2.37], [3.61, 4.82, 4.82], [0.42, 3.54, 0.3], [1.65, 1.58, 6.68], [10.05, 8.17, 1.57], [0.13, 6.88, 7.56], [2.91, 5.97, 12.2], [7.59, 2.28, 9.85], [11.63, 2.39, 5.28], [1.35, 12.12, 3.85], [2.63, 0.37, 12.23], [2.33, 9.24, 10.77], [11.7, 11.8, 6.05], [8.05, 3.38, 0.36], [9.99, 9.93, 11.36], [4.11, 12.08, 6.16], [0.83, 4.32, 9.66], [10.59, 8.72, 7.79], [10.14, 0.61, 12.09], [6.37, 12.91, 3.72], [10.67, 4.14, 11.05]]}}, "density": {"method": "The volume that VASP's r²SCAN+rVV10 gave after the learned potential's quench.", "known_error": "It was about 4% under the measured density in 32 chalcogenide glasses and films.", "g_per_cm3": 4.45}, "thermal_conductivity": {"method": "Calculated by the harmonic theory of Allen and Feldman, in r²SCAN+rVV10 without spin, by our plane-wave PAW DFT code. That relaxed the cell's atoms again at its volume, to 0.003 eV/Å, and found its force constants by perturbation theory, at 420 eV and Γ. They were interpolated to 4×4×4 wavevectors. The long-ranged forces of the Born charges are left out in this cell, where the filled and empty levels at that k-point, which may be a defect's, lie within 0.5 eV, and the levels there are smeared by 0.05 eV. A mode's diffusivity sums its couplings to the others by the heat flux, and we gave that sum's delta function a Gaussian's standard deviation of 0.63 meV, which is four spacings of the lower half of the modes. The modes have Bose–Einstein statistics, and the structure is frozen at every temperature. Anharmonicity, the long free paths of sound waves, any electrons' heat and a film's interfaces are left out.", "known_error": "It usually reads low, and it failed its check on changes. For about 35 chalcogenide glasses and films at room temperature, it gave a median of about 0.75 of the measured value, and 0.6 to 1.15 for eight in ten. Most bulk selenides read about 0.7, as did Ge₂Sb₂Te₅, the best-measured film, while one laboratory's films and two Te-rich glasses mostly read high. It followed the changes among bulk Ge–Ga–Se glasses, but among like tellurides it did worse than assuming none. Other temperatures are unchecked, and many such glasses soften or crystallise below 600 K.", "at_300_k_w_per_m_k": 0.335, "along_x_y_and_z_at_300_k_w_per_m_k": [0.345, 0.345, 0.315], "by_temperature_w_per_m_k": {"100 K": 0.27, "150 K": 0.305, "200 K": 0.322, "250 K": 0.33, "300 K": 0.335, "400 K": 0.341, "500 K": 0.343, "600 K": 0.344}}, "run_times": ["r²SCAN+rVV10 relaxation, perturbation theory and Allen–Feldman sums in our DFT code (100 atoms): 716 s on 16 vCPUs (AMD EPYC)."]}